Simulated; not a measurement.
{"subject": "Diffusion of one Cu adatom on bare TiN(100)", "series": ["Adatoms on bare TiN(100), in which the adatom changes", "Cu adatoms on bare faces of compounds and semiconductors, in which the substrate changes"], "substrate": "The cell has Ti₃₆N₃₆ and one adatom, in 8.96 × 8.96 Å at 90°, and is 21.9 Å high. The slab was cut from the bulk crystal, with 4 atomic layers. The lowest 2 are held at the bulk's places. Its lattice constants are r²SCAN+rVV10's. The clean slab was relaxed in each semilocal method, also from one random shake, which found nothing lower by over 0.02 eV.", "method": {"r²SCAN+rVV10": "Plane-wave PAW in the DFT code, with a cutoff of 510 eV (the middle of a smooth one), 4 × 4 k-points shifted off Γ, Gaussian smearing of 0.15 eV extrapolated to zero, and a dipole correction. Sites and saddles were run without spin, unless a test of each found a lower magnetic state. Each site and saddle is converged to 0.03 eV/Å on DFT's own forces, and each saddle's DFT curvature along its path is negative or nearly zero, unless a doubt says otherwise. Forces had an SCF tolerance of 1e-6 eV an atom, which is looser than the default. Each energy had the default, and the program's search for lower electronic states.", "rev-vdW-DF2": "Converged in the same way in the same cell, with a cutoff of 510 eV. r²SCAN+rVV10's points didn't give its barriers, so it had a search of its own, from those paths.", "RPBE": "Converged in the same way in the same cell, with a cutoff of 510 eV. r²SCAN+rVV10's points didn't give its barriers, so it had a search of its own, from those paths.", "search": "The learned potential PET-MAD-S v1.6.0, corrected to this case's 20 r²SCAN+rVV10 points, proposed the structures. From 6 unlike places it found 2 sites and traced 3 paths between sites. Exchange with the surface's atoms isn't covered. Every energy here is DFT's, but which sites a saddle joins, and the stability of each point in other directions, rest on that corrected potential.", "left_out": "The energies have no zero-point or thermal part, and no spin–orbit coupling. The cell is neutral, and the surface has no defects but those named."}, "known_errors": ["Against 87 measured barriers on flat faces, mostly of metals, r²SCAN+rVV10's median error is 26% (0.08 eV), more often too high than too low, which misses our mark of 20%. Between cases that share an adatom or a substrate and differ by over 0.1 eV, it has the right order in 169 of 186 pairs, with a mean error of 47% of the mean difference. The measurements have errors too, and those of different laboratories sometimes differ severalfold. Only 9 of them aren't on metals (Ge(001), Si(001), TiO2(110), graphene), and there the median error is 31% (0.09 eV), or 26% in PBEsol.", "Against 26 measured adsorption energies of metal atoms, nearly all on metals, r²SCAN+rVV10's median error is 26% (0.53 eV; always guessing the measured median gives 15%), and it binds too strongly in 21. That misses our mark of 10%.", "A harder search from other starts, begun on another potential, was made for 19 random cases of this sort (4 slower ones, on the less symmetric faces above all, had not ended, and may do worse). It changed 1 of 18 barriers by over 0.03 eV (+0.12 eV), and 3 more had a value in only one of the searches. Rearranged structures are only met by chance, and it met one over 0.1 eV below the usual search's lowest in 4 of those cases. In one its lowest site was 0.1 eV (3%) lower.", "Thicker or wider slabs of this sort weren't tried with an adatom."], "meanings": "An adsorption energy is from the clean slab and the free atom, and is negative where the atom binds. A barrier for hopping is the highest saddle on the lowest route that was found from the adatom's lowest site to a copy of it, less that site's energy. A structure counts as rearranged, and not as a site, if an atom of the slab has left its place, or if the adatom lies over 2 Å below where it would touch the slab from above (by covalent radii).", "doubts": ["Some of these results are doubtful; see the notes after them."], "energies_eV": {"barrier for hopping, in the easiest direction": {"r²SCAN+rVV10": 0.046, "rev-vdW-DF2": 0.012, "RPBE": 0.039}, "adsorption energy": {"r²SCAN+rVV10": -1.926, "rev-vdW-DF2": -1.74, "RPBE": -1.302}}, "agreement_between_methods": ["The barrier for hopping spans 0.034 eV among these 3 methods, or 105% of their mean size.", "The adsorption energy spans 0.624 eV among these 3 methods, or 38% of their mean size.", "They agree on the sign of each energy that more than one of them gives."], "rates_per_second": {"about": "At 25, 100, 250 and 400 °C, for crossing one copy of that saddle from the site that its barrier counts from, by transition-state theory with no tunnelling or recrossing. Every method takes r²SCAN+rVV10's prefactors, which treat the adatom alone, on a held slab, as a quantum harmonic oscillator. The prefactors haven't been checked against measurements, and an error of 0.1 eV in a barrier changes a rate 49-fold at 25 °C and 5.6-fold at 400 °C.", "hopping, in the easiest direction": {"prefactor": "1.8e12, 1.8e12, 1.8e12, 1.8e12 (from vibrations of 1.5, 1.6 and 4.7 THz at the site, and 1.7 and 3.7 THz across the saddle)", "note": "The barrier is under 3 kT from 25 °C in r²SCAN+rVV10, rev-vdW-DF2 and RPBE. The motion is then no longer by separate hops, and the rate is only a scale.", "r²SCAN+rVV10": "3.0e11, 4.3e11, 6.5e11, 8.1e11", "rev-vdW-DF2": "1.1e12, 1.2e12, 1.4e12, 1.5e12", "RPBE": "4.0e11, 5.4e11, 7.6e11, 9.2e11", "fastest_over_slowest": "3.8, 2.9, 2.1, 1.8"}}, "routes_in_r²SCAN+rVV10": {"barrier for hopping, in the easiest direction": "Routes of this height span the whole plane. On the corrected potential one of them has 3 moves, of 2.0, 0.7 and 0.7 Å, and advances by (-3.0, 0.0) Å."}, "sites_and_saddles_in_r²SCAN+rVV10": {"lowest site": {"nearest_neighbours_A": "1 N at 2.00, 2 Ti at 2.68, 1 N at 3.16, 1 Ti at 3.20, 1 Ti at 3.21", "height_over_the_clean_slab's_outermost_atom_A": 1.86, "most_displaced_atom_of_the_slab": "Ti, by 0.08 Å", "adatom's_Bader_charge_e": -0.24, "adatom's_Hirshfeld_moment_muB": 0.0, "change_in_the_work_function_eV": 0.95, "atoms_around_the_adatom_A": "Cu 0.00 0.00 0.00; N -0.54 0.00 -1.92; Ti 1.03 1.52 -1.95; Ti 1.03 -1.52 -1.95; N 2.52 0.00 -1.91; Ti -2.00 1.50 -2.01; Ti -2.00 -1.50 -2.01; N -0.50 2.99 -1.88; N -0.50 -3.00 -1.88; N -3.48 0.00 -1.87; Ti -0.48 0.00 -4.02"}, "saddle of the hop": {"energy_over_the_lowest_site_eV": 0.046, "nearest_neighbours_A": "1 Ti at 2.63, 1 Ti at 2.64", "height_over_the_clean_slab's_outermost_atom_A": 2.12, "most_displaced_atom_of_the_slab": "Ti, by 0.10 Å", "adatom's_Bader_charge_e": -0.36, "adatom's_Hirshfeld_moment_muB": 0.0, "change_in_the_work_function_eV": 0.8, "adatom's_rough_share_of_the_motion_along_the_path": 1.0, "atoms_around_the_adatom_A": "Cu 0.00 0.00 0.00; Ti 0.02 -1.48 -2.18; Ti 0.02 1.49 -2.18; N -1.52 0.00 -2.20; N 1.56 0.01 -2.20; N -1.47 -2.98 -2.12; N -1.47 2.99 -2.12; N 1.52 -2.98 -2.12; N 1.52 2.99 -2.12; Ti -2.97 -1.49 -2.27; Ti -2.97 1.50 -2.27; Ti 3.01 -1.49 -2.27; Ti 3.01 1.50 -2.27"}}, "in_the_other_searches": {"rev-vdW-DF2": {"lowest site": {"nearest_neighbours_A": "2 Ti at 2.68", "size_of_the_adatom's_moment_muB": 0.0}, "saddle of the easiest hop": {"nearest_neighbours_A": "1 N at 2.31, 2 Ti at 2.67", "size_of_the_adatom's_moment_muB": 0.0}}, "RPBE": {"lowest site": {"nearest_neighbours_A": "1 Ti at 2.53", "size_of_the_adatom's_moment_muB": 0.0}, "saddle of the easiest hop": {"nearest_neighbours_A": "1 Ti at 2.60", "size_of_the_adatom's_moment_muB": 0.0}}}, "clean_surface": {"work_function_eV": {"r²SCAN+rVV10": 2.79, "rev-vdW-DF2": 3.18, "RPBE": 2.71}, "top_layer's_d_band_centre_from_the_Fermi_level_eV": {"r²SCAN+rVV10": {"Ti": 0.83}}}, "free_atom": {"moment_muB": {"r²SCAN+rVV10": 1.0, "rev-vdW-DF2": 1.0, "RPBE": 1.0}}, "notes_on_the_results": {"doubts": ["For the lowest site, saddle of the hop and clean slab, the program warned in r²SCAN+rVV10 that it couldn't rule out a lower magnetic state.", "For the lowest site, the program warned in rev-vdW-DF2 that some electron density remains in the middle of the vacuum.", "For the lowest site and saddle of the hop, the program warned in RPBE that some electron density remains in the middle of the vacuum."]}, "run_times": ["r²SCAN+rVV10 relaxation of a clean slab (72 atoms): 568 s on 16 vCPUs (AMD EPYC).", "search for sites and paths on the learned potential PET-MAD-S v1.6.0 (73 atoms): 86 s on 8 vCPUs (AMD EPYC).", "r²SCAN+rVV10 single points that steer the search in the DFT code, 3 runs (73 atoms): 80 to 158 s each on 16 vCPUs (AMD EPYC).", "search for sites and paths on the learned potential PET-MAD-S v1.6.0, corrected to the DFT points so far, 11 runs (73 atoms): 83 to 238 s each on 8 vCPUs (AMD EPYC, Intel Xeon).", "r²SCAN+rVV10 points that settle a minimum, and its search for lower states, in the DFT code, 2 runs (73 atoms): 684 to 726 s each on 16 vCPUs (AMD EPYC).", "r²SCAN+rVV10 points that settle a saddle, and its search for lower states, in the DFT code, 2 runs (73 atoms): 761 to 965 s each on 16 vCPUs (AMD EPYC).", "r²SCAN+rVV10 single point of a clean slab, with the search for lower states, in the DFT code (72 atoms): 603 s on 16 vCPUs (AMD EPYC).", "r²SCAN+rVV10 states of a free atom in the DFT code (1 atoms): 30 s on 8 vCPUs (AMD EPYC).", "r²SCAN+rVV10 single points for the adatom's vibrations in the DFT code, 2 runs (73 atoms): 171 to 176 s each on 16 vCPUs (AMD EPYC).", "rev-vdW-DF2 relaxation of a clean slab, 2 runs (72 atoms): 22 to 269 s each on 16 vCPUs (AMD EPYC).", "rev-vdW-DF2 single point of a clean slab, with the search for lower states, in the DFT code (72 atoms): 230 s on 16 vCPUs (AMD EPYC).", "rev-vdW-DF2 states of a free atom in the DFT code (1 atoms): 20 s on 8 vCPUs (AMD EPYC).", "rev-vdW-DF2 points that settle a minimum, and its search for lower states, in the DFT code, 2 runs (73 atoms): 238 to 354 s each on 16 vCPUs (AMD EPYC).", "rev-vdW-DF2 points that settle a saddle, and its search for lower states, in the DFT code, 2 runs (73 atoms): 267 to 322 s each on 16 vCPUs (AMD EPYC).", "rev-vdW-DF2 single points that steer the search in the DFT code (73 atoms): 142 s on 16 vCPUs (AMD EPYC).", "RPBE relaxation of a clean slab, 2 runs (72 atoms): 26 to 219 s each on 16 vCPUs (AMD EPYC).", "RPBE single point of a clean slab, with the search for lower states, in the DFT code (72 atoms): 207 s on 16 vCPUs (AMD EPYC).", "RPBE states of a free atom in the DFT code (1 atoms): 12 s on 8 vCPUs (AMD EPYC).", "RPBE points that settle a minimum, and its search for lower states, in the DFT code, 2 runs (73 atoms): 329 to 362 s each on 16 vCPUs (AMD EPYC).", "RPBE points that settle a saddle, and its search for lower states, in the DFT code, 3 runs (73 atoms): 85 to 235 s each on 16 vCPUs (AMD EPYC).", "RPBE single points that steer the search in the DFT code (73 atoms): 62 s on 16 vCPUs (AMD EPYC)."]}